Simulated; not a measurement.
{"formula": "Cs2HgSn3S8", "space_group": "P2_12_12_1", "property": "relaxed structure and ground state", "method": {"name": "vdW-DF2", "program": "VASP 6.6.1", "in_general": "The crystal is relaxed with density functional theory in VASP, a plane-wave PAW code, using vdW-DF2, a nonlocal van der Waals functional, with spin. DFT starts from a learned potential's guess (PET-MAD or PET-OMat) where that lies near the starting structure, and from the starting structure too where the guess goes far. A few collinear magnetic orders are tried wherever a moment survives, and the relaxation keeps the starting symmetry unless such an order lowers it. All this is at 0 K, for perfectly ordered crystals, without zero-point energy, spin–orbit coupling or a Hubbard U. VASP gives the energies, forces and stresses, and our own optimiser moves the atoms and the cell, with the stress corrected for the finite cutoff."}, "values": {"volume_Å3_per_atom": 33.93, "density_g_per_cm3": 3.77, "formation_energy_eV_per_atom": -0.65, "band_gap_eV": 1.23, "least_direct_gap_eV": 1.23, "magnetic_order": "none"}, "structure": {"cell": {"a": 7.96, "b": 12.74, "c": 18.738}, "sites": [["Cs", "4a", 0.2396, 0.1871, 0.1612], ["Cs", "4a", 0.2483, 0.1331, 0.551], ["Hg", "4a", 0.0263, 0.9979, 0.3488], ["Sn", "4a", 0.0185, 0.4752, 0.6531], ["Sn", "4a", 0.2315, 0.4251, 0.984], ["Sn", "4a", 0.2355, 0.4475, 0.3232], ["S", "4a", 0.0039, 0.0958, 0.7386], ["S", "4a", 0.006, 0.6102, 0.553], ["S", "4a", 0.0219, 0.8811, 0.2277], ["S", "4a", 0.0318, 0.8704, 0.4632], ["S", "4a", 0.2267, 0.8622, 0.8532], ["S", "4a", 0.2321, 0.6324, 0.1591], ["S", "4a", 0.2327, 0.6172, 0.9498], ["S", "4a", 0.2352, 0.6393, 0.3587]], "relaxed_in": "vdW-DF2", "starting_structure": "a measured one from the Crystallography Open Database", "before_relaxation": {"space_group": "P2_12_12_1", "cell": {"a": 7.667, "b": 12.341, "c": 17.901}, "sites": [["Cs", "4a", 0.2379, 0.1837, 0.1593], ["Cs", "4a", 0.2458, 0.1368, 0.5541], ["Hg", "4a", 0.0301, 0.9951, 0.3503], ["Sn", "4a", 0.0148, 0.4811, 0.6516], ["Sn", "4a", 0.231, 0.4269, 0.9842], ["Sn", "4a", 0.2344, 0.4534, 0.3196], ["S", "4a", 0.0041, 0.0988, 0.7388], ["S", "4a", 0.0041, 0.6121, 0.5509], ["S", "4a", 0.0246, 0.8854, 0.2294], ["S", "4a", 0.0326, 0.871, 0.4628], ["S", "4a", 0.2288, 0.8666, 0.854], ["S", "4a", 0.231, 0.6222, 0.1593], ["S", "4a", 0.2383, 0.6161, 0.9473], ["S", "4a", 0.2402, 0.6425, 0.3586]]}}, "measured": ["Measured at an unlisted temperature: a = 7.667 Å, b = 12.341 Å and c = 17.901 Å (Morris et al., Chemistry of Materials, 2013; COD 4001814). The relaxed volume is 12.2% larger. In the measured cell, the relaxed fractional coordinates put every atom within 0.13 Å of its measured place."], "notes_on_the_results": {"notes": ["Relaxed Cs₂HgSn₃S₈: space group P2_12_12_1, 56 atoms in the primitive cell, 33.93 Å³ per atom, 3.77 g/cm³", "Neighbours: Cs1 has 11 S at 3.66 to 4.57 Å [1 more S at 5.09 Å]. Cs2 has 9 S at 3.61 to 4.20 Å. Hg has 4 S at 2.65 to 2.71 Å [HgS₄ tetrahedron, angles 98 to 116°]. Sn1, Sn2 and Sn3 have 4 S at 2.41 to 2.55 Å [SnS₄ tetrahedron, angles 94 to 118°]. S1 and S7 have 2 Sn at 2.49 to 2.55 Å (86 to 100° apart) and 3 Cs at 3.71 to 4.39 Å. S2 and S8 have 2 Sn at 2.50 to 2.55 Å (86 to 103° apart) and 2 Cs at 3.85 to 4.24 Å. S3 and S5 have 1 Sn at 2.41 to 2.43 Å, 1 Hg at 2.65 to 2.71 Å (Sn–S–Hg 99 to 101°) and 2 Cs at 3.66 to 3.84 Å. S4 has 1 Sn at 2.42 Å, 1 Hg at 2.69 Å (Sn–S–Hg 98°) and 3 Cs (1 at 3.94, 1 at 4.11 and 1 at 4.20 Å). S6 has 1 Sn at 2.42 Å, 1 Hg at 2.68 Å (Sn–S–Hg 105°) and 1 Cs at 3.61 Å. The shortest Sn–Sn distance is 3.43 Å and Hg–Sn 3.86 Å.", "Formation energy: −0.650 eV per atom, from bcc Cs (space group Im-3m), fcc Hg (space group Fm-3m, not its usual form), grey Sn (space group Fd-3m) and orthorhombic S₈ (space group Fddd).", "Magnetism: no moments survive from a start with parallel spins.", "Band gap (vdW-DF2): 1.23 eV, direct, at Γ. The valence bands are as high at a point near k = (0, 0.22, 0), to within 0.01 eV. Here k is in the reciprocal axes of the conventional cell."]}, "run_times": {"this_calculation": ["The learned potential PET-MAD, first guess at the structure, which DFT may not use (56 atoms): 11 s on 4 vCPUs (Intel Xeon).", "VASP, vdW-DF2 single point, 2 runs (56 atoms): 20 min (4 k-points, spin-polarised, light settings) and 29 min (12 k-points) on 32 vCPUs (AMD EPYC).", "The learned potential PET-OMat, finite-difference Hessian to precondition DFT's relaxation (56 atoms): 15 s on 4 vCPUs (Intel Xeon).", "VASP, vdW-DF2 relaxation (56 atoms, 4 k-points, 6 steps): 85 min on 32 vCPUs (AMD EPYC).", "VASP, vdW-DF2 single point with band energies (56 atoms, 6 k-points, bands at 49 k-points): 2.2 h on 32 vCPUs (Intel Xeon).", "Together these used 142 vCPU-hours."]}}